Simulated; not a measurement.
{"formula": "Na2YPuO4", "space_group": "P2/m", "property": "Bader charges", "method": {"name": "r²SCAN+U (U = 1 eV on Pu), with Bader's analysis of the density", "program": "our DFT code", "known_error": "In our tests on over 100 crystals, our DFT code's and VASP's mean charges of an element differed by 0.01 e in the median, and by about 0.3 e at most, in perchlorates, where our DFT code's match a calculation with all the electrons."}, "notes": ["A Bader charge is not an oxidation state: in a salt it's usually smaller, and in an alloy it also counts how the atoms share the space.", "Our own script averages the atoms' charges, and gives any maximum of the density on a bond between two like atoms of a non-metal or metalloid to those atoms.", "The values leave out spin–orbit coupling.", "The remaining notes are on the crystal's structure and ground state.", "With spin–orbit coupling a gap in r²SCAN+U is usually too narrow, so it needn't be nearer the real one than the gap without.", "r²SCAN+U can choose the wrong magnetic order, or give one to a crystal that really has none."], "caution": "The crystal's structure or ground state is in some doubt; see the notes after the results.", "structure": {"cell": {"a": 5.887, "b": 3.455, "c": 6.06, "beta": 110.35}, "sites": [["Na", "1a", 0, 0, 0], ["Na", "1f", 0, 0.5, 0.5], ["Y", "1e", 0.5, 0.5, 0], ["Pu", "1g", 0.5, 0, 0.5], ["O", "2m", 0.2853, 0, 0.7686], ["O", "2n", 0.2828, 0.5, 0.2493]], "relaxed_in": "r²SCAN+U (U = 1 eV on Pu)", "starting_structure": "a calculated one from the Alexandria database"}, "values": {"mean_charges_e": {"Na": 0.86, "Y": 2.15, "Pu": 1.97, "O": -1.46}, "mean_basin_volumes_Å3": {"Na": 8.7, "Y": 12.7, "Pu": 18.4, "O": 16.8}}, "ground_state": {"method": "r²SCAN+U", "program": "our DFT code", "energy_above_hull_meV_per_atom": 20, "magnetic_order": "antiferromagnetic"}, "notes_on_the_results": {"notes": ["The remaining notes are on the crystal's structure and ground state.", "The ground state's moments on plutonium are the spins alone, without the orbital moments that spin–orbit coupling brings. The real moments on plutonium, and their order, may be quite different, or they may vanish."]}, "run_times": {"this_property": ["Our DFT code, r²SCAN+U single point with Bader charges (16 atoms, 168 k-points, spin-polarised): 27 s on 16 vCPUs (Intel Xeon)."]}}